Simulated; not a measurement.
{"formula": "Sr2Pd3O8", "space_group": "R-3m", "property": "lattice thermal conductivity", "of": {"temperature_K": 300}, "method": {"name": "the phonons' Boltzmann equation with three-phonon, four-phonon and isotope scattering, and wave-like tunnelling between branches, on forces from r²SCAN", "program": "The DFT code, phono3py 4.13 and FourPhonon 1.3, with our own scripts for the force constants", "known_error": "In our test of r²SCAN near 300 K on 44 crystals that are bonded in three dimensions, it lay typically 13% above single crystals' measured values and 50% above polycrystals', and one in ten was off by a factor of 2."}, "notes": ["The conductivity is a mean over directions, for the perfect lattice as it is at 0 K, whether or not that survives to this temperature.", "The force constants were fitted to the forces in 88 randomly displaced supercells, with Born charges found by perturbation theory with r²SCAN.", "The strongest bonds set the cubic forces' share, which says little of a loosely held atom.", "The carriers' medians are weighted by the heat that each mode carries, and that of the free path needn't be the product of the other two. These medians follow whichever modes still carry the heat, so more scattering can raise them.", "Branches are counted from the lowest at each wavevector.", "The phonons' mesh has 729 wavevectors, and a listed mode's share of the heat is that of all its equivalent wavevectors together. The modes nearest Γ also stand for the longer waves that the mesh misses, so their shares, and those of the lowest frequencies, depend on the mesh.", "Tunnelling between branches is in the conductivity, and is left out of the shares of the heat and of the medians.", "The crystal is taken as perfectly ordered, and any mixing of its elements on one kind of site, as in a solid solution, would usually lower the conductivity, and greatly if their masses differ widely.", "An element's sites are numbered in the order in which the structure lists them.", "Wavevectors q are in the reciprocal axes of the conventional cell."], "caution": "The crystal's structure or ground state is in some doubt; see the notes after the results.", "structure": {"cell": {"a": 6.221, "c": 16.266}, "sites": [["Sr", "6c", 0, 0, 0.3543], ["Pd", "9d", 0.5, 0, 0.5], ["O", "6c", 0, 0, 0.1065], ["O", "18h", 0.1481, 0.8519, 0.2323]], "relaxed_in": "r²SCAN", "starting_structure": "a calculated one, made by putting other elements into a structure from the Materials Project or the Crystallography Open Database and relaxing it with the learned potential PET-OMat"}, "values": {"conductivity_W_per_m_K": 19, "conductivity_by_axis_W_per_m_K": {"a": 21, "b": 21, "c": 15}, "isotopically_pure_conductivity_W_per_m_K": 20, "conductivity_in_100_nm_grains_W_per_m_K": 10, "conductivity_by_axis_within_one_100_nm_grain_W_per_m_K": {"a": 12, "b": 12, "c": 7.2}, "frequency_below_which_heat_is_carried_in_100_nm_grains_cm-1": {"50%": 101, "90%": 273}, "percent_of_heat_by_the_lowest_three_branches_in_100_nm_grains": 56, "lattice_thermal_diffusivity_mm2_per_s": 8.5, "isochoric_heat_capacity_MJ_per_m3_K": 2.26, "heat_carriers": {"median_free_path_nm": 72, "median_speed_km_per_s": 2.9, "median_lifetime_ps": 23, "percent_of_heat_capacity_that_carries_half_the_heat": 1.7}, "frequency_below_which_heat_is_carried_cm-1": {"50%": 71, "90%": 230}, "percent_of_heat_by_frequency_cm-1": {"0 to 50": 33, "50 to 100": 36, "100 to 150": 12, "150 to 200": 5, "200 to 250": 5, "250 to 300": 4, "over 300": 5}, "percent_of_heat_by_branch": {"1": 21, "2": 27, "3": 26, "4": 4, "5": 2, "6": 2, "7 to 39": 19}, "modes_that_carry_the_most_heat": [{"branch": 3, "at": "q = (1/9, 0, 0)", "equivalent_wavevectors": 6, "frequency_cm-1": 40, "speed_km_per_s": 5.8, "lifetime_ps": 100, "percent_of_heat": 5.9}, {"branch": 1, "at": "q = (1/9, 0, 0)", "equivalent_wavevectors": 6, "frequency_cm-1": 17, "speed_km_per_s": 2.6, "lifetime_ps": 240, "percent_of_heat": 2.8}, {"branch": 2, "at": "q = (1/9, 0, 0)", "equivalent_wavevectors": 6, "frequency_cm-1": 20, "speed_km_per_s": 2.9, "lifetime_ps": 160, "percent_of_heat": 2.4}, {"branch": 2, "at": "q = (0, 1/9, 1/3)", "equivalent_wavevectors": 6, "frequency_cm-1": 28, "speed_km_per_s": 3.0, "lifetime_ps": 170, "percent_of_heat": 2.4}, {"branch": 3, "at": "q = (0, 1/9, 1/3)", "equivalent_wavevectors": 6, "frequency_cm-1": 54, "speed_km_per_s": 5.5, "lifetime_ps": 48, "percent_of_heat": 2.2}, {"branch": 3, "at": "q = (1/9, 1/9, 1/3)", "equivalent_wavevectors": 12, "frequency_cm-1": 75, "speed_km_per_s": 5.2, "lifetime_ps": 32, "percent_of_heat": 2.1}, {"branch": 1, "at": "q = (1/9, 0, 1/3)", "equivalent_wavevectors": 6, "frequency_cm-1": 28, "speed_km_per_s": 2.9, "lifetime_ps": 150, "percent_of_heat": 2.0}, {"branch": 3, "at": "q = (0, 0, 1/3)", "equivalent_wavevectors": 2, "frequency_cm-1": 36, "speed_km_per_s": 5.2, "lifetime_ps": 110, "percent_of_heat": 1.9}], "heat_capacity_weighted_anharmonic_linewidth_percent_of_frequency": 0.69, "cubic_forces_at_classical_thermal_displacements_percent_of_harmonic": 14, "four_phonon_percent_of_heat_carrying_phonons_scattering": 3, "tunnelling_percent_of_conductivity": 2}, "ground_state": {"method": "r²SCAN", "program": "dft", "energy_above_hull_meV_per_atom": 20, "magnetic_order": "none"}, "notes_on_the_results": {"notes": ["The conductivity would be 3% higher without four-phonon scattering, and 1% lower in the relaxation-time approximation.", "Our own correction for the longest sound waves, which phono3py's mesh samples poorly, gives 11% of the conductivity.", "The grains' walls are taken to scatter every phonon. The conductivity in grains includes 0.30 W/(m K) of tunnelling, which was calculated again with the walls' scattering added to the modes' widths. The values by axis within one grain include tunnelling.", "By the fitted force constants, the lowest optical mode at Γ is 144 cm⁻¹, moving the atoms mostly along c, with 97% of its kinetic energy on Sr; and the lowest mode of the waves that double the cell, at q = (0, 1/2, 1), is 59 cm⁻¹, moving the atoms mostly perpendicular to c, with 40% of its kinetic energy on Sr, 38% on Pd and 22% on O (17% on O2). A mode can be low because its atoms are heavy, so these shares needn't show which atom is held most loosely.", "A separate calculation of its harmonic spectrum, by frozen waves, found no imaginary mode at its own wavevectors.", "The remaining notes are on the crystal's structure and ground state.", "The crystal lies 20 meV per atom above another structure of this formula, one from Alexandria in space group C2/m.", "In our tests on compounds of Rh, Ir, Pd, Pt or Au with oxygen or a halogen, so narrow a gap in r²SCAN was typically 45 to 65% narrower than HSE06's, which may itself be too wide."]}, "run_times": {"this_property": ["Drawing of randomly displaced supercells: 2 s on 4 vCPUs (AMD EPYC).", "r²SCAN single point, 80 runs: from 9 s (52 atoms, 9 k-points) to 36 s (65 atoms, 3×3×3 k-mesh) on 16 vCPUs (AMD EPYC), summing to 20 min.", "r²SCAN single point, 12 runs (39 atoms, 12 k-points): 19 to 35 s each on 4 vCPUs (AMD EPYC), summing to 5.5 min.", "r²SCAN DFPT permittivity and Born charges with their ground state (13 atoms, 5×5×5 k-mesh, further k-points of its own for the field's response): 19 s on 16 vCPUs (AMD EPYC).", "phono3py and FourPhonon, phonon Boltzmann transport with three-phonon scattering and randomly sampled four-phonon processes, after a fit of force constants to given forces (13 atoms, 729 three-phonon q-points): 4.5 min on 16 vCPUs (AMD EPYC).", "Together these used 6.9 vCPU-hours."]}}